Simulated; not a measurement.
{"formula": "Sc2Ge", "space_group": "Pnma", "property": "optical response and colour of a metal", "method": {"name": "r²SCAN", "program": "dft", "known_error": "In our tests on 21 metals, its reflectance near 633 nm missed the measured one by 4 percentage points in the median, but by 19 to 28 in copper, TiN and AuAl₂, and in an earlier test by 38 in VN."}, "notes": ["The spectrum is that of independent particles, without local fields or spin–orbit coupling. The free electrons' damping isn't calculated, but taken as 0.1 eV. The transitions between bands are smeared by 0.1 eV, and their lifetimes, which would smooth peaks and dips, are left out.", "A reflectance is a flat surface's at normal incidence, and the colour is that of its mirror reflection in daylight. They and ε are means over polarisations. The film is free-standing and has that mean ε, and the sunlight is AM1.5G. The sphere is far smaller than the wavelength, and a value for a range is a mean over photon energy.", "The lowest plasmon is taken as the first energy at which ε₁ rises through zero with an ε₂ under 2, or under 5 if that zero is sharp. The strongest peak of energy loss can lie far higher. Over 8 eV ε₁ often grazes zero, so the plasmon can be many eV wide, and another zero could have counted. Its energy hasn't been tested against measurement."], "values": {"unscreened_plasma_energy_of_free_electrons_eV": 1.7, "least_unscreened_plasma_energy_over_polarisations_eV": 1.16, "polarisation_of_plasmon_and_onset": "along a", "lowest_plasmon_eV": 15.54, "interband_onset_eV": null, "reflectance_percent": {"450 nm": 45, "550 nm": 48, "633 nm": 49, "650 nm": 50}, "permittivity_at_633_nm": {"ε1": 4.4, "ε2": 19}, "interband_ε2": {"0.5 eV": 34, "0.75 eV": 34, "1 eV": 31, "1.25 eV": 24, "1.5 eV": 20, "2 eV": 18, "3 eV": 13, "5 eV": 9.4}, "colour_CIELAB": {"L*": 75, "a*": -2, "b*": 3, "C*": 3}, "sunlight_absorbed_by_an_opaque_piece_percent": 49, "daylight_through_a_10_nm_film_percent": 26, "width_of_hyperbolic_range_eV": 0.0, "absorption_of_a_small_sphere_in_water_um2_per_um3": {"400 to 700 nm": 15, "700 to 1350 nm": 5.2}, "mean_interband_ε2_from_800_to_2500_nm": 29}, "structure": {"cell": {"a": 6.173, "b": 4.231, "c": 9.273}, "sites": [["Sc", "4c", 0.0621, 0.25, 0.2081], ["Sc", "4c", 0.1677, 0.25, 0.5444], ["Ge", "4c", 0.2157, 0.25, 0.8631]], "relaxed_in": "r²SCAN", "starting_structure": "a calculated one from the Open Quantum Materials Database"}, "ground_state": {"method": "r²SCAN", "program": "dft", "energy_above_hull_meV_per_atom": 81, "magnetic_order": "none"}, "notes_on_the_results": {"notes": ["The free electrons' plasma energy is 1.70 eV (2.0 along a, 1.8 along b and 1.2 along c). The plasmon is given for light polarised along a, where the crystal conducts best. That polarisation's ε₁ first rises through zero at 0.33 eV, but with an ε₂ of 55 that is too damped to count as a plasmon. The lowest zero that is sharp, or has little loss, is the plasmon at 15.54 eV.", "For light polarised along a, the ε₂ of the transitions between bands is already over 1 at 0.3 eV, the lowest energy that is looked at, so no onset is given. A clear window, in which it stays under 1 just above the plasmon, is looked for only where the plasmon lies under 5 eV.", "At 633 nm, depending on the polarisation, it reflects 49% along a, 47% along b and 52% along c, a contrast of 5 points.", "The absorption of a small sphere of it in water has no strong, clear peak between 0.5 and 5 eV, but rises to 52 μm² per μm³ by 5 eV. The sphere's plasmon needs ε₁ near −3.5 and a small ε₂.", "From 3.69 eV to 5.00 eV, ε₁ is negative for one polarisation and positive for another, and that is the widest of several such stretches. But to count as hyperbolic it has to be larger in size than ε₂ in both, and no such range is 0.05 eV wide. Within that stretch it comes nearest at 3.96 eV, where ε is −1.5 + 11i along a, 1.8 + 11i along b and −0.90 + 9.0i along c."]}, "run_times": {"this_property": ["r²SCAN single point with independent-particle optics (12 atoms, 240 k-points, 120-point k-mesh for the optics, 185 bands, k·p interpolation between the k-points): 2.3 min on 4 vCPUs (AMD EPYC)."]}}